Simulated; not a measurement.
{"formula": "CsGaF4", "space_group": "P4/mmm", "property": "refractive index and optical absorption", "method": {"name": "r²SCAN by independent particles, moved to HSE06's gap, without excitons, local fields, phonons or spin–orbit coupling", "program": "dft", "known_error": "In our tests on 54 crystals with direct gaps over 1.2 eV, it missed the refractive index measured below the gap by 3% on average, while Abbe numbers were about a quarter too high, and absorption near the edge was often only half the measured."}, "notes": ["The onsets rest on HSE06's gap, which is too narrow in such halides, and leave out excitons, which lower a real edge and so take back part of that error. In our tests on five, that gap lay from 1.5 eV under the measured edge of absorption to 0.3 above it.", "The remaining notes are on the crystal's structure and ground state.", "The gap of a halide in r²SCAN is typically 25 to 35% too narrow, by our tests."], "values": {"refractive_index_at_long_wavelengths": 1.49, "electronic_permittivity": 2.23, "refractive_index_at_589_nm": 1.5, "birefringence_at_long_wavelengths": 0.001, "birefringence_at_589_nm": 0.001, "abbe_number": 93, "onset_of_direct_absorption_at_1_per_μm_eV": 8.26, "onset_above_band_gap_eV": 0.42, "onset_of_direct_absorption_at_10_per_μm_eV": 8.89, "direct_absorption_at_589_nm_per_μm": 0, "efficiency_of_an_ideal_solar_cell_0.5_μm_thick_by_direct_absorption_percent": 0.0}, "structure": {"cell": {"a": 3.88, "c": 6.453}, "sites": [["Cs", "1a", 0, 0, 0], ["Ga", "1d", 0.5, 0.5, 0.5], ["F", "2e", 0, 0.5, 0.5], ["F", "2h", 0.5, 0.5, 0.217]], "relaxed_in": "r²SCAN", "starting_structure": "a calculated one, made by putting other elements into a structure from the Materials Project or the Crystallography Open Database and relaxing it with the learned potential PET-OMat"}, "ground_state": {"method": "r²SCAN", "program": "dft", "energy_above_hull_meV_per_atom": 0, "magnetic_order": "none"}, "notes_on_the_results": {"notes": ["Every transition is moved up by 1.39 eV, which makes the least direct gap 8.23 eV, as in HSE06. The band gap in HSE06 is 7.83 eV, and without phonons nothing is absorbed between the two.", "The transition across r²SCAN's least direct gap, at Γ, is allowed: its Kane energy 2|p|²/m is 2.85 eV, as a mean over polarisations (4.3 across c and 0.00 along c). That is summed over the 2 transitions within about 0.03 eV of the lowest.", "Some polarisation reaches 1 per μm at 8.24 eV, and at 8.49 eV all of them do, a spread of 0.25 eV. By axis, it is first reached at 8.24 eV across c and 8.49 eV along c.", "Up to 15 eV, the mean ε₂, smoothed by 0.1 eV, has peaks of 1.8 at 12.6 eV and 3.5 at 14.5 eV."]}, "run_times": {"this_property": ["HSE06 single point with band energies (6 atoms, 75 k-points, bands at 4 k-points): 8 s on 16 vCPUs (AMD EPYC).", "r²SCAN single point with independent-particle optics (6 atoms, 150 k-points, 75-point k-mesh for the optics, 49 bands, k·p interpolation between the k-points): 20 s on 4 vCPUs (Intel Xeon).", "r²SCAN single point with independent-particle optics (6 atoms, 150 k-points, 1 k-point for the optics, 16 empty bands): 5 s on 4 vCPUs (Intel Xeon).", "Together these used 3.8 vCPU-minutes."]}}